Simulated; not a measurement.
{"formula": "Pd2TiIn", "space_group": "Fm-3m", "property": "Bader charges", "method": {"name": "r²SCAN, with Bader's analysis of the density", "program": "our DFT code", "known_error": "In our tests on over 100 crystals, our DFT code's and VASP's mean charges of an element differed by 0.01 e in the median, and by about 0.3 e at most, in perchlorates, where our DFT code's match a calculation with all the electrons."}, "notes": ["A Bader charge is not an oxidation state: in a salt it's usually smaller, and in an alloy it also counts how the atoms share the space.", "Our own script averages the atoms' charges, and gives any maximum of the density on a bond between two like atoms of a non-metal or metalloid to those atoms.", "Electrons between the atoms, as in an electride, count as an atom's unless the density has a maximum there."], "caution": "The crystal's structure or ground state is in some doubt; see the notes after the results.", "values": {"mean_charges_e": {"Pd": -0.95, "Ti": 1.5, "In": 0.41}, "mean_basin_volumes_Å3": {"Pd": 19.4, "Ti": 10.5, "In": 16.4}}, "structure": {"cell": {"a": 6.401}, "sites": [["Pd", "8c", 0.25, 0.25, 0.25], ["Ti", "4a", 0, 0, 0], ["In", "4b", 0.5, 0.5, 0.5]], "relaxed_in": "r²SCAN", "starting_structure": "a calculated one from the Materials Cloud three-dimensional crystals database, as copied in the data set Massive Atomic Diversity"}, "ground_state": {"method": "r²SCAN", "program": "our DFT code", "energy_above_hull_meV_per_atom": 0, "magnetic_order": "none"}, "notes_on_the_results": {"notes": ["The remaining notes are on the crystal's structure and ground state.", "Learned potentials relaxed some other structures of this formula and put them higher, and DFT didn't calculate them, so one may still be lower."]}, "run_times": {"this_property": ["Our DFT code, r²SCAN single point with Bader charges (4 atoms, 15×15×15 k-mesh): 9 s on 4 vCPUs (Intel Xeon)."]}}